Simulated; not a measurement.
{"formula": "ZnMnP2O7", "space_group": "P-1", "property": "refractive index and optical absorption", "method": {"name": "r²SCAN+U by independent particles, moved to HSE06's gap, without excitons, local fields, phonons or spin–orbit coupling", "program": "dft", "known_error": "We have no test on magnets, and in our tests on 54 other crystals with direct gaps over 1.2 eV, it missed the refractive index measured below the gap by 3% on average."}, "notes": ["In a magnet one shift for all transitions is crude, and those within an ion's own shell, which colour many such crystals, are missing.", "The onsets share the error of HSE06's gap. We have no test on such salts of divalent manganese, and in our tests on ten ionic halides without moments, to which it gave 4 to 6 eV, HSE06 was 1.1 to 2.6 eV narrower than the measured band gap.", "The remaining notes are on the crystal's structure and ground state.", "In our tests on oxides of divalent Mn or Ni, the gap in r²SCAN with a U was mostly too narrow, by up to 1.8 eV.", "r²SCAN+U can choose the wrong magnetic order, or give one to a crystal that really has none."], "caution": "The crystal's structure or ground state is in some doubt; see the notes after the results.", "values": {"refractive_index_at_long_wavelengths": 1.68, "electronic_permittivity": 2.83, "refractive_index_at_589_nm": 1.7, "refractive_index_at_589_nm_by_polarisation": {"nearly perpendicular to the ab plane": 1.68, "at 26° from b": 1.7, "at 16° from a": 1.71}, "birefringence_at_long_wavelengths": 0.028, "birefringence_at_589_nm": 0.029, "abbe_number": 67, "onset_of_direct_absorption_at_1_per_μm_eV": 6.01, "onset_above_band_gap_eV": 1.32, "onset_of_direct_absorption_at_10_per_μm_eV": 7.36, "direct_absorption_at_589_nm_per_μm": 0, "efficiency_of_an_ideal_solar_cell_0.5_μm_thick_by_direct_absorption_percent": 0.0}, "structure": {"cell": {"a": 6.242, "b": 6.696, "c": 7.006, "alpha": 77.03, "beta": 63.78, "gamma": 79.82}, "sites": [["Zn", "2i", 0.1932, 0.1684, 0.3812], ["Mn", "2i", 0.3991, 0.3068, 0.7152], ["P", "2i", 0.1424, 0.6323, 0.1952], ["P", "2i", 0.2645, 0.823, 0.7425], ["O", "2i", 0.0897, 0.7547, 0.9886], ["O", "2i", 0.095, 0.931, 0.6392], ["O", "2i", 0.1103, 0.3431, 0.6235], ["O", "2i", 0.2217, 0.4118, 0.1556], ["O", "2i", 0.3176, 0.7469, 0.2109], ["O", "2i", 0.4012, 0.6335, 0.6451], ["O", "2i", 0.4414, 0.9636, 0.7292]], "relaxed_in": "r²SCAN+U (U = 1.7 eV on Mn)", "starting_structure": "a calculated one from the Materials Project"}, "ground_state": {"method": "r²SCAN+U", "program": "dft", "energy_above_hull_meV_per_atom": 30, "magnetic_order": "antiferromagnetic"}, "notes_on_the_results": {"notes": ["Every transition is moved up by 1.13 eV, which makes the least direct gap 4.70 eV, as in HSE06. That is also its band gap.", "The transition across r²SCAN+U's least direct gap is forbidden or nearly so: its Kane energy 2|p|²/m is under 0.01 eV. The first transition at that point whose mean Kane energy is 1 eV or more lies 2.63 eV higher.", "Direct absorption that is under 1 per μm, but can still matter in a thick piece, begins at the least direct gap of 4.70 eV.", "Some polarisation reaches 1 per μm at 5.98 eV, and at 6.22 eV all of them do, a spread of 0.24 eV. The first polarisation lies nearly perpendicular to the ac plane and the last at 37° from b, 53° apart.", "The remaining notes are on the crystal's structure and ground state.", "The crystal lies 30 meV per atom above another structure of this formula, one from the Materials Project in space group P2_1/c."]}, "run_times": {"this_property": ["HSE06 single point with band energies (44 atoms, 12 k-points, bands at 7 k-points, spin-polarised): 93 s on 16 vCPUs (AMD EPYC).", "r²SCAN+U single point with independent-particle optics (44 atoms, 90 k-points, 295 bands, k·p interpolation between the k-points, spin-polarised): 4.0 min on 16 vCPUs (AMD EPYC).", "r²SCAN+U single point with independent-particle optics (44 atoms, 90 k-points, 1 k-point for the optics, 91 empty bands, spin-polarised): 94 s on 16 vCPUs (AMD EPYC).", "Together these used 1.9 vCPU-hours."]}}